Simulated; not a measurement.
{"formula": "Li3Al(BO3)2", "space_group": "P-1", "property": "infrared spectrum", "method": {"name": "r²SCAN, from the harmonic vibrations at Γ and the Born charges", "program": "dft", "known_error": "In our tests of r²SCAN on 200 measured infrared and Raman lines of 41 crystals, half of the frequencies were within 1.6% and nine in ten within 7%, soft ones worst, but no intensity was compared with a measurement."}, "notes": ["By symmetry, the optical modes are 36Ag, seen in Raman spectra alone; and 33Au, seen in infrared spectra alone.", "Only a few kinds of bond are examined in naming a mode's motion, so it may also stretch others.", "The lines are at their harmonic, transverse frequencies. Stability away from Γ wasn't calculated. Intensities are areas, averaged over directions and for a mole of the formula as it's written. A relative one has the largest as 100, and is null where symmetry forbids the line. Only the main shares of the kinetic energy are given.", "The remaining notes are on the crystal's structure and ground state.", "The gap in r²SCAN is typically 20 to 30% too narrow, by our tests."], "caution": "Some of these results are doubtful; see the notes after them.", "structure": {"cell": {"a": 4.871, "b": 6.159, "c": 7.879, "alpha": 74.61, "beta": 89.29, "gamma": 89.49}, "sites": [["Li", "2i", 0.1682, 0.2626, 0.3892], ["Li", "2i", 0.1765, 0.9687, 0.7385], ["Li", "2i", 0.3192, 0.1037, 0.0716], ["Al", "2i", 0.3508, 0.4471, 0.7278], ["B", "2i", 0.1642, 0.6732, 0.0901], ["B", "2i", 0.3414, 0.8215, 0.4301], ["O", "2i", 0.1208, 0.3377, 0.8978], ["O", "2i", 0.2085, 0.9904, 0.3192], ["O", "2i", 0.2266, 0.7059, 0.592], ["O", "2i", 0.2924, 0.8366, 0.9681], ["O", "2i", 0.3103, 0.5139, 0.2167], ["O", "2i", 0.3882, 0.2419, 0.6045]], "relaxed_in": "r²SCAN", "starting_structure": "a measured one from the Crystallography Open Database"}, "values": {"infrared_active_lines": 33, "strongest_line_cm-1": 1367, "its_intensity_km_per_mol": 1434, "total_intensity_km_per_mol": 8105, "highest_polar_longitudinal_frequency_cm-1": 1491, "lines": [{"frequency_cm-1": 114, "symmetry": "Ag", "relative_intensity": null, "raman_active": true, "kinetic_energy": "O 64%, Al 21%"}, {"frequency_cm-1": 136, "symmetry": "Ag", "relative_intensity": null, "raman_active": true, "kinetic_energy": "O 71%, Li 15%", "motion": "turns BO₃ groups"}, {"frequency_cm-1": 144, "symmetry": "Au", "relative_intensity": 0, "raman_active": false, "kinetic_energy": "O 65%, Li 19%"}, {"frequency_cm-1": 150, "symmetry": "Ag", "relative_intensity": null, "raman_active": true, "kinetic_energy": "O 69%", "motion": "shifts BO₃ groups"}, {"frequency_cm-1": 155, "symmetry": "Ag", "relative_intensity": null, "raman_active": true, "kinetic_energy": "O 55%, Al 19%, Li 16%"}, {"frequency_cm-1": 174, "symmetry": "Au", "relative_intensity": 2, "raman_active": false, "kinetic_energy": "O 85%"}, {"frequency_cm-1": 178, "symmetry": "Ag", "relative_intensity": null, "raman_active": true, "kinetic_energy": "O 72%", "motion": "shifts BO₃ groups"}, {"frequency_cm-1": 183, "symmetry": "Au", "relative_intensity": 6, "raman_active": false, "kinetic_energy": "O 62%, Li 32%"}, {"frequency_cm-1": 207, "symmetry": "Ag", "relative_intensity": null, "raman_active": true, "kinetic_energy": "O 65%, Li 30%", "motion": "turns BO₃ groups"}, {"frequency_cm-1": 218, "symmetry": "Au", "relative_intensity": 6, "raman_active": false, "kinetic_energy": "O 57%, Li 26%"}, {"frequency_cm-1": 228, "symmetry": "Ag", "relative_intensity": null, "raman_active": true, "kinetic_energy": "O 77%"}, {"frequency_cm-1": 235, "symmetry": "Au", "relative_intensity": 2, "raman_active": false, "kinetic_energy": "O 76%", "motion": "turns BO₃ groups"}, {"frequency_cm-1": 238, "symmetry": "Ag", "relative_intensity": null, "raman_active": true, "kinetic_energy": "O 73%, Li 20%", "motion": "turns BO₃ groups"}, {"frequency_cm-1": 248, "symmetry": "Au", "relative_intensity": 0, "raman_active": false, "kinetic_energy": "O 80%", "motion": "turns BO₃ groups"}, {"frequency_cm-1": 248, "symmetry": "Ag", "relative_intensity": null, "raman_active": true, "kinetic_energy": "O 64%, Al 15%"}, {"frequency_cm-1": 292, "symmetry": "Ag", "relative_intensity": null, "raman_active": true, "kinetic_energy": "O 80%"}, {"frequency_cm-1": 295, "symmetry": "Au", "relative_intensity": 5, "raman_active": false, "kinetic_energy": "O 63%, Li 30%"}, {"frequency_cm-1": 310, "symmetry": "Ag", "relative_intensity": null, "raman_active": true, "kinetic_energy": "O 55%, Al 20%"}, {"frequency_cm-1": 310, "symmetry": "Au", "relative_intensity": 3, "raman_active": false, "kinetic_energy": "O 75%"}, {"frequency_cm-1": 318, "symmetry": "Ag", "relative_intensity": null, "raman_active": true, "kinetic_energy": "O 58%, Li 30%"}, {"frequency_cm-1": 346, "symmetry": "Au", "relative_intensity": 8, "raman_active": false, "kinetic_energy": "O 55%, Li 30%"}, {"frequency_cm-1": 349, "symmetry": "Au", "relative_intensity": 11, "raman_active": false, "kinetic_energy": "Li 67%, O 30%"}, {"frequency_cm-1": 355, "symmetry": "Ag", "relative_intensity": null, "raman_active": true, "kinetic_energy": "Li 77%, O 16%"}, {"frequency_cm-1": 378, "symmetry": "Ag", "relative_intensity": null, "raman_active": true, "kinetic_energy": "Li 77%, O 17%"}, {"frequency_cm-1": 390, "symmetry": "Au", "relative_intensity": 13, "raman_active": false, "kinetic_energy": "Li 60%, O 28%"}, {"frequency_cm-1": 405, "symmetry": "Ag", "relative_intensity": null, "raman_active": true, "kinetic_energy": "O 49%, Li 42%"}, {"frequency_cm-1": 420, "symmetry": "Au", "relative_intensity": 4, "raman_active": false, "kinetic_energy": "Li 60%, O 35%"}, {"frequency_cm-1": 439, "symmetry": "Au", "relative_intensity": 5, "raman_active": false, "kinetic_energy": "Li 45%, O 44%"}, {"frequency_cm-1": 450, "symmetry": "Ag", "relative_intensity": null, "raman_active": true, "kinetic_energy": "Li 58%, O 28%"}, {"frequency_cm-1": 461, "symmetry": "Ag", "relative_intensity": null, "raman_active": true, "kinetic_energy": "Li 82%"}, {"frequency_cm-1": 469, "symmetry": "Au", "relative_intensity": 11, "raman_active": false, "kinetic_energy": "Li 82%, O 16%"}, {"frequency_cm-1": 478, "symmetry": "Ag", "relative_intensity": null, "raman_active": true, "kinetic_energy": "Li 66%, O 26%"}, {"frequency_cm-1": 481, "symmetry": "Au", "relative_intensity": 26, "raman_active": false, "kinetic_energy": "Li 75%, O 21%"}, {"frequency_cm-1": 488, "symmetry": "Au", "relative_intensity": 11, "raman_active": false, "kinetic_energy": "Li 82%"}, {"frequency_cm-1": 506, "symmetry": "Ag", "relative_intensity": null, "raman_active": true, "kinetic_energy": "Li 85%"}, {"frequency_cm-1": 510, "symmetry": "Au", "relative_intensity": 9, "raman_active": false, "kinetic_energy": "Li 75%"}, {"frequency_cm-1": 511, "symmetry": "Ag", "relative_intensity": null, "raman_active": true, "kinetic_energy": "Li 53%, O 30%"}, {"frequency_cm-1": 525, "symmetry": "Au", "relative_intensity": 8, "raman_active": false, "kinetic_energy": "Li 53%, O 30%"}, {"frequency_cm-1": 528, "symmetry": "Ag", "relative_intensity": null, "raman_active": true, "kinetic_energy": "Li 44%, O 43%"}, {"frequency_cm-1": 530, "symmetry": "Au", "relative_intensity": 39, "raman_active": false, "kinetic_energy": "O 43%, Li 31%, Al 21%"}, {"frequency_cm-1": 538, "symmetry": "Ag", "relative_intensity": null, "raman_active": true, "kinetic_energy": "Li 55%, O 35%"}, {"frequency_cm-1": 542, "symmetry": "Au", "relative_intensity": 6, "raman_active": false, "kinetic_energy": "O 45%, Li 32%, Al 18%"}, {"frequency_cm-1": 547, "symmetry": "Ag", "relative_intensity": null, "raman_active": true, "kinetic_energy": "O 49%, Li 31%, Al 16%"}, {"frequency_cm-1": 589, "symmetry": "Ag", "relative_intensity": null, "raman_active": true, "kinetic_energy": "O 50%, Al 22%"}, {"frequency_cm-1": 601, "symmetry": "Au", "relative_intensity": 4, "raman_active": false, "kinetic_energy": "O 72%", "motion": "bends BO₃ groups"}, {"frequency_cm-1": 616, "symmetry": "Au", "relative_intensity": 10, "raman_active": false, "kinetic_energy": "O 47%, Al 34%, B 16%"}, {"frequency_cm-1": 632, "symmetry": "Ag", "relative_intensity": null, "raman_active": true, "kinetic_energy": "O 63%, Al 21%", "motion": "bends BO₃ groups"}, {"frequency_cm-1": 676, "symmetry": "Au", "relative_intensity": 6, "raman_active": false, "kinetic_energy": "B 54%, O 42%", "motion": "bends BO₃ groups"}, {"frequency_cm-1": 695, "symmetry": "Ag", "relative_intensity": null, "raman_active": true, "kinetic_energy": "O 60%, B 27%", "motion": "bends BO₃ groups"}, {"frequency_cm-1": 708, "symmetry": "Au", "relative_intensity": 26, "raman_active": false, "kinetic_energy": "O 54%, B 37%", "motion": "bends BO₃ groups"}, {"frequency_cm-1": 730, "symmetry": "Ag", "relative_intensity": null, "raman_active": true, "kinetic_energy": "B 51%, O 43%", "motion": "bends BO₃ groups"}, {"frequency_cm-1": 736, "symmetry": "Au", "relative_intensity": 10, "raman_active": false, "kinetic_energy": "O 70%, B 16%", "motion": "bends BO₃ groups"}, {"frequency_cm-1": 754, "symmetry": "Au", "relative_intensity": 7, "raman_active": false, "kinetic_energy": "B 49%, O 44%", "motion": "bends BO₃ groups"}, {"frequency_cm-1": 757, "symmetry": "Ag", "relative_intensity": null, "raman_active": true, "kinetic_energy": "O 74%, Al 20%", "motion": "bends BO₃ groups"}, {"frequency_cm-1": 773, "symmetry": "Ag", "relative_intensity": null, "raman_active": true, "kinetic_energy": "B 61%, O 36%", "motion": "bends BO₃ groups"}, {"frequency_cm-1": 814, "symmetry": "Ag", "relative_intensity": null, "raman_active": true, "kinetic_energy": "O 59%, Al 33%", "motion": "stretches Al–O"}, {"frequency_cm-1": 817, "symmetry": "Au", "relative_intensity": 19, "raman_active": false, "kinetic_energy": "O 60%, Al 33%", "motion": "stretches Al–O"}, {"frequency_cm-1": 946, "symmetry": "Au", "relative_intensity": 11, "raman_active": false, "kinetic_energy": "O 91%", "motion": "stretches B–O symmetrically"}, {"frequency_cm-1": 956, "symmetry": "Ag", "relative_intensity": null, "raman_active": true, "kinetic_energy": "O 93%", "motion": "stretches B–O symmetrically"}, {"frequency_cm-1": 998, "symmetry": "Au", "relative_intensity": 8, "raman_active": false, "kinetic_energy": "O 95%", "motion": "stretches B–O symmetrically"}, {"frequency_cm-1": 1011, "symmetry": "Ag", "relative_intensity": null, "raman_active": true, "kinetic_energy": "O 91%", "motion": "stretches B–O symmetrically"}, {"frequency_cm-1": 1149, "symmetry": "Ag", "relative_intensity": null, "raman_active": true, "kinetic_energy": "B 71%, O 28%", "motion": "stretches B–O antisymmetrically"}, {"frequency_cm-1": 1186, "symmetry": "Au", "relative_intensity": 93, "raman_active": false, "kinetic_energy": "B 71%, O 28%", "motion": "stretches B–O antisymmetrically"}, {"frequency_cm-1": 1208, "symmetry": "Ag", "relative_intensity": null, "raman_active": true, "kinetic_energy": "B 72%, O 28%", "motion": "stretches B–O antisymmetrically"}, {"frequency_cm-1": 1210, "symmetry": "Au", "relative_intensity": 76, "raman_active": false, "kinetic_energy": "B 71%, O 28%", "motion": "stretches B–O antisymmetrically"}, {"frequency_cm-1": 1359, "symmetry": "Ag", "relative_intensity": null, "raman_active": true, "kinetic_energy": "B 71%, O 28%", "motion": "stretches B–O antisymmetrically"}, {"frequency_cm-1": 1367, "symmetry": "Au", "relative_intensity": 100, "raman_active": false, "kinetic_energy": "B 72%, O 28%", "motion": "stretches B–O antisymmetrically"}, {"frequency_cm-1": 1406, "symmetry": "Ag", "relative_intensity": null, "raman_active": true, "kinetic_energy": "B 71%, O 29%", "motion": "stretches B–O antisymmetrically"}, {"frequency_cm-1": 1428, "symmetry": "Au", "relative_intensity": 20, "raman_active": false, "kinetic_energy": "B 70%, O 29%", "motion": "stretches B–O antisymmetrically"}]}, "ground_state": {"method": "r²SCAN", "program": "dft", "energy_above_hull_meV_per_atom": 16, "magnetic_order": "none"}, "notes_on_the_results": {"notes": ["The second strongest line, at 1186 cm⁻¹, is 93% as strong as the strongest, so a small error could make them change places.", "The Born charges, as means over directions and each element's atoms, are 1.04 for Li, 2.68 for Al, 2.05 for B and −1.65 for O. A line's dipole needn't follow from the mean Born charges, since their principal values run from 0.86 to 2.81 for B and from −2.62 to −1.01 for O.", "The remaining notes are on the crystal's structure and ground state.", "Learned potentials relaxed some other structures of this formula and put them higher, and DFT didn't calculate them, so one may still be lower."]}, "run_times": {"this_property": ["r²SCAN DFPT Γ-point phonons, permittivity and Born charges with their ground state (24 atoms, 48 k-points, further k-points of its own for the field's response): 36 s on 16 vCPUs (AMD EPYC)."]}}